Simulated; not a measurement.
{"formula": "NaMnAs", "space_group": "P4/nmm", "property": "altermagnetism and spin splitting", "method": {"name": "r²SCAN", "program": "dft", "known_error": "Its classing of a given order agreed with a second analysis for all 137 antiferromagnets in our tests, so it is as sure as the calculated order and structure."}, "notes": ["In the calculated order, spins are opposed in all of the Mn–Mn pairs at 2.95 Å and in none at 4.18 Å. The real crystal's pattern can be another.", "The remaining notes are on the crystal's structure and ground state.", "r²SCAN can choose the wrong magnetic order, or give one to a crystal that really has none."], "caution": "The crystal's structure or ground state is in some doubt; see the notes after the results.", "structure": {"origin_choice": 2, "cell": {"a": 4.178, "c": 7.042}, "sites": [["Na", "2c", 0.25, 0.25, 0.3561], ["Mn", "2a", 0.75, 0.25, 0], ["As", "2c", 0.25, 0.25, 0.7877]], "relaxed_in": "r²SCAN", "starting_structure": "a measured one from the Crystallography Open Database"}, "values": {"is_altermagnet": false, "largest_spin_moment_within_a_sphere_μB": 3.96}, "measured": ["Measured: ordered moment 4.01 μB (PbFCl type, for Mn, extrapolated to 0 K).", "Measured: ordered moment 4 μB (tetragonal Cu2Sb-type, powder, for Mn, neutron diffraction)."], "ground_state": {"method": "r²SCAN", "program": "dft", "energy_above_hull_meV_per_atom": 0, "magnetic_order": "antiferromagnetic"}, "notes_on_the_results": {"notes": ["It isn't an altermagnet, since an inversion takes one spin's atoms to the other's, which makes the two spins' bands the same at every k-point. None of the orders that were searched is one.", "The remaining notes are on the crystal's structure and ground state.", "Without a U, the gap in r²SCAN of a compound with moments on an open d shell can be several times too narrow."]}}